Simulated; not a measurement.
{"formula": "Zr2Cr4Si5", "space_group": "Ibam", "property": "phonon-limited electrical resistivity", "method": {"name": "An attempt at harmonic phonons and their coupling to the electrons by linear response in r²SCAN, without spin–orbit coupling, and then at the Boltzmann equation, whose result our own script scales to the converged plasma energy", "program": "dft", "known_error": "In our tests it gave 0.35 to 1.6 times the measured resistivities of 37 compounds, and typically 0.85 times."}, "notes": ["The remaining notes are on the crystal's structure and ground state.", "r²SCAN puts the magnetic metals Cr, Fe and Co too low in energy beside many of their compounds, so one that has been made can seem unstable, most of all where that element is among its competing phases.", "r²SCAN can give a metal moments that are too large, or that the real one lacks, and can choose the wrong order."], "caution": "Some of these results are doubtful; see the notes after them.", "values": {"resistivity_300K_microohm_cm": null}, "structure": {"cell": {"a": 7.671, "b": 16.182, "c": 4.983}, "sites": [["Zr", "8j", 0.1226, 0.1416, 0], ["Cr", "8g", 0, 0.3098, 0.25], ["Cr", "8j", 0.2456, 0.4391, 0], ["Si", "4a", 0, 0, 0.25], ["Si", "8j", 0.0744, 0.5633, 0], ["Si", "8j", 0.2062, 0.7882, 0]], "relaxed_in": "r²SCAN", "starting_structure": "a measured one from the Crystallography Open Database"}, "ground_state": {"method": "r²SCAN", "program": "dft", "energy_above_hull_meV_per_atom": 18, "magnetic_order": "antiferromagnetic"}, "notes_on_the_results": {"notes": ["No value is given. The ground state has moments, which a run in PBEsol didn't keep, and this calculation is of the crystal without them.", "The run's numbers follow all the same. They may be far off.", "The DFT code relaxed the crystal again in r²SCAN, where its volume is 3.5% smaller. Linear response gave its harmonic phonons and their coupling to the electrons, on a mesh that stands for a supercell 15 Å wide. The electrons' smearing of 0.4 eV, with which the phonons were calculated, can hide a weak charge-density wave. For the sums over the Fermi surface, the phonons and their coupling were interpolated onto a much denser mesh.", "By the Boltzmann equation, phonons give a perfect crystal 107 μΩ cm at 300 K, as the inverse of its mean conductivity. It is 124 along a, 214 along b and 64.7 along c.", "Carriers, in r²SCAN: a plasma energy of 2.07 eV, 0.54 states per eV per atom at the Fermi level, and a root mean square speed of 0.20 × 10⁶ m/s. The plasma energy is a root mean square over directions. It is 1.61 along a, 1.24 along b and 2.95 along c.", "Scattering: λ = 0.34, and λ_tr = 0.41 with each collision counted by how much it turns the current. Half of λ_tr comes from phonons under 24.9 meV. The lifetime, by Drude's formula, is 10.7 fs.", "In μΩ cm, the resistivity is 1207 λ_tr over the square of the plasma energy in eV, times 0.91 for how fully 300 K excites the phonons, and times 1.02 for the rest: the current favours the states that scatter least, and the bands change within kT of the Fermi level. With only the temperature and the phonons' excitation changed, as in Ziman's formula, it rises by 0.395% per K at 300 K, and falls to 10.6 μΩ cm at 77 K, where that formula errs high. Half of the resistivity at 77 K comes from phonons under 20.6 meV.", "The mean free path, weighted by the current, is 2.79 nm. That is so short that a real crystal's resistivity would begin to saturate, below this value. A square wire 8 nm wide along c, the best of three directions at right angles, would have 72.6 μΩ cm, if its walls scatter every electron diffusely. Wires in other directions may differ: in our two tests on cubic metals, they gave up to 7% more in NiAl, and about twice as much in ReO₃.", "By Drude's formula, the resistivity is scaled from the plasma energy on the Fermi surface's mesh to the converged one. The mean free path isn't scaled, and its change with the mesh isn't given. With an eighth of the points on the mesh for the Fermi surface, the resistivity comes out within 1%, and the wire's differs by under 1%. The density of states on the mesh for the Fermi surface is 4% below the converged one, so λ is probably about as much too low. The figure that is given for the states at the Fermi level is the converged one, and not the mesh's. The phonons' own mesh wasn't refined. The phonons were calculated directly at none of the wavevectors that would double the primitive cell, so an instability there could be missed.", "The remaining notes are on the crystal's structure and ground state.", "In its magnetic order, a distortion shifts atoms by up to 0.03 Å, which is averaged out in the structure that is given."]}, "run_times": {"this_property": ["r²SCAN single point (22 atoms, 36 k-points): 15 s on 4 vCPUs (Intel Xeon).", "r²SCAN single point (22 atoms, 320 k-points): 13 s on 16 vCPUs (Intel Xeon).", "r²SCAN relaxation (22 atoms, 135 k-points, 6 steps): 11 s on 16 vCPUs (AMD EPYC).", "r²SCAN DFPT electron–phonon coupling with its ground state, Boltzmann resistivity and Eliashberg equations (22 atoms, 72 k-points, 9-point q-mesh, 1,944-point fine k- and q-mesh): 2.9 h on 60 vCPUs (Intel Xeon).", "Together these used 175 vCPU-hours."]}}